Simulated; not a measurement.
{"formula": "TiO(SO4)·H2O", "space_group": "P2_12_12_1", "property": "effective masses", "method": {"name": "r²SCAN without spin–orbit coupling or phonons, as the bare bands' conductivity masses, averaged over each edge's carriers at 300 K", "program": "The DFT code and BoltzTraP2 26.3.1", "known_error": "In our tests against HSE06 with spin–orbit coupling, r²SCAN's mean masses were 8% off for the electrons of 12 semiconductors and 13% off for the holes of nine, which were mostly too light."}, "notes": ["A carrier's mass is the harmonic mean over directions.", "The distance to the next band is the least at one k-point, among the states within 0.1 eV of the edge.", "Values are capped at 50 mₑ. A heavier mass is only rough, and the interpolation's noise can make it far too light.", "Coordinates of k are in the reciprocal axes of the conventional cell.", "The remaining notes are on the crystal's structure and ground state.", "In a wide-gap oxide of Ti, V, Nb, Ta, Mo or W, the gap in r²SCAN is typically 0 to 15% below the measured edge of absorption, by our tests."], "values": {"electron_mass_mₑ": 2.6, "electron_masses_by_direction_mₑ": {"along a": 0.93, "along c": 29, "along b": 32}, "electron_density_of_states_mass_mₑ": 8.3, "effective_density_of_conduction_states_at_300_K_per_cm3": 6e+20, "conduction_bottom_at": "near k = (0, 0.33, 0)", "distance_to_the_next_conduction_band_eV": 0.0, "hole_mass_mₑ": 2.2, "hole_masses_by_direction_mₑ": {"along a": 0.75, "along b": "over 50", "along c": "over 50"}, "hole_density_of_states_mass_mₑ": 6.4, "effective_density_of_valence_states_at_300_K_per_cm3": 4e+20, "valence_top_at": "Γ", "distance_to_the_next_valence_band_eV": 0.0}, "structure": {"cell": {"a": 5.1, "b": 8.654, "c": 9.822}, "sites": [["Ti", "4a", 0.2437, 0.2114, 0.3794], ["H", "4a", 0.0727, 0.0752, 0.9502], ["H", "4a", 0.1143, 0.9274, 0.4689], ["S", "4a", 0.2334, 0.5847, 0.3241], ["O", "4a", 0.0342, 0.1374, 0.2108], ["O", "4a", 0.0399, 0.7321, 0.0212], ["O", "4a", 0.0728, 0.337, 0.738], ["O", "4a", 0.2193, 0.3876, 0.9685], ["O", "4a", 0.2348, 0.0226, 0.9256], ["O", "4a", 0.251, 0.5845, 0.7922]], "relaxed_in": "r²SCAN", "starting_structure": "a calculated one from the Materials Project"}, "ground_state": {"method": "r²SCAN", "program": "dft", "energy_above_hull_meV_per_atom": 0, "magnetic_order": "none"}, "notes_on_the_results": {"notes": ["Holes, whose edge lies at Γ: 0.75 mₑ along a, 77 along b and 150 along c, with a harmonic mean of 2.21. Their density-of-states mass, with all bands and valleys, is 6.38 mₑ. At the edge's own wavevector, the next band lies 0.03 eV lower. Among the states within 0.1 eV of the edge, that vertical distance falls to zero."]}, "run_times": {"this_property": ["r²SCAN single point with band energies, 5 runs (40 atoms, 24 k-points): from 17 s (bands at 35 k-points) to 85 s (bands at 320 k-points) on 16 vCPUs (AMD EPYC), summing to 4.8 min.", "r²SCAN single point with band energies (40 atoms, 24 k-points, bands at 1 k-point): 25 s on 4 vCPUs (AMD EPYC).", "BoltzTraP2, band interpolation and Boltzmann transport (40 atoms, 16 bands, 262 irreducible k-points): 5 s on 4 vCPUs (Intel Xeon).", "Together these used 78 vCPU-minutes."]}}